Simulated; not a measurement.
{"formula": "Co5Ir", "space_group": "Cmmm", "property": "magnetic ground state among collinear orders", "method": {"name": "r²SCAN", "program": "dft", "known_error": "On metals of V to Ni other than oxides and halides in our tests, it told rightly whether a magnet has a net moment or is an antiferromagnet in 82 of 96, made strong magnets' net moments 14% too large on average, and gave moments to 13 of 22 that have no magnetic order. Its competing phases and elements may have used any of our builds. Put on one zero, their energies agreed within 0.13 meV per atom in nine of ten, but about one magnetic run in fifty ended in another state."}, "notes": ["The moments are spins alone, and a site's is that within a sphere whose radius is about 0.4 of its atom's shortest bond.", "A label such as Co1 counts that element's sites, in the structure's order.", "The values with spin–orbit coupling rest on a further run, with no atom moved and the spins started along c. All the others leave it out.", "Moments that are too large can reverse the polarisation's sign, as they do in iron.", "r²SCAN puts the magnetic metals Cr, Fe and Co too low in energy beside many of their compounds, so one that has been made can seem unstable, most of all where that element is among its competing phases.", "In our tests r²SCAN made most magnetic metals' net moments too large, a few by over half. A weak moment can be several times too large, and even a large one may not be real.", "The magnetic orders were compared without spin–orbit coupling, which is strong on Ir, and can change which is lowest."], "caution": "Some of these results are doubtful; see the notes after them.", "structure": {"cell": {"a": 3.612, "b": 10.766, "c": 3.589}, "sites": [["Co", "2a", 0, 0, 0], ["Co", "4i", 0, 0.3292, 0], ["Co", "4j", 0, 0.1697, 0.5], ["Ir", "2c", 0.5, 0, 0.5]], "relaxed_in": "r²SCAN", "starting_structure": "a calculated one from the Alexandria database"}, "values": {"magnetic_order": "ferromagnetic", "kind_of_order_is_decided_in_this_method": true, "net_moment_μB_per_formula_unit": 10.57, "magnetisation_T": 1.77, "site_moments_μB": {"Co1": 2.07, "Co2": 2.05, "Co3": 2.03, "Ir": 0.84}, "spin_polarisation_at_fermi_level_percent": -55, "with_spin_orbit": {"sizes_of_spin_moments_μB": {"Co": 2.03, "Ir": 0.79}, "net_spin_moment_μB_per_formula_unit": 10.44}, "without_it_on_the_same_k_points": {"sizes_of_spin_moments_μB": {"Co": 2.04, "Ir": 0.82}, "net_spin_moment_μB_per_formula_unit": 10.5}, "list_of_orders": [{"order": "parallel spins", "energy_meV_per_magnetic_atom": 0}, {"order": "spins opposed in none of the Co2–Co2 pairs at 2.48 Å, none of the Co2–Co3 pairs at 2.48 Å, all of the Co1–Ir pairs at 2.55 Å and all of the Co1–Co2 pairs at 2.58 Å (0.5 μB on Ir)", "energy_meV_per_magnetic_atom": 141}, {"order": "spins opposed in all of the Co2–Co2 pairs at 2.48 Å, all of the Co2–Co3 pairs at 2.48 Å, none of the Co1–Ir pairs at 2.55 Å and none of the Co1–Co2 pairs at 2.58 Å", "energy_meV_per_magnetic_atom": 191}]}, "ground_state": {"method": "r²SCAN", "program": "dft", "energy_above_hull_meV_per_atom": 19}, "notes_on_the_results": {"notes": ["By their coarse meshes of k-points, the list's energies can be several meV off.", "The polarisation is averaged over about 0.1 eV, and is negative since it favours the minority spin.", "This is the lowest state found from 28 collinear starts. The list's distances and energies, per Co, are from rougher runs with fewer k-points, on the structure relaxed from parallel spins. With the two compared states relaxed and with the full k-points, the best other state lies 132 meV per Co higher. The list leaves out further states, from +147 up."]}}